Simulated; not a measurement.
{"formula": "Rb2PbBr4", "space_group": "Pbam", "property": "effective masses", "method": {"name": "r²SCAN+rVV10 without spin–orbit coupling or phonons, as the bare bands' conductivity masses, averaged over each edge's carriers at 300 K", "program": "The DFT code and BoltzTraP2 26.3.1", "known_error": "Without spin–orbit coupling, masses in compounds of Tl, Pb, Bi, Po or At can be far off, and in our tests on two lead chalcogenides were about four times the measured ones or more."}, "notes": ["A carrier's mass is the harmonic mean over directions.", "The distance to the next band is the least at one k-point, among the states within 0.1 eV of the edge.", "Spin–orbit coupling on its heavy atoms can change the masses markedly.", "Coordinates of k are in the reciprocal axes of the conventional cell.", "The remaining notes are on the crystal's structure and ground state.", "Without spin–orbit coupling, the gap in r²SCAN+rVV10 of a halide of Tl or Pb is typically about 10% too narrow.", "With spin–orbit coupling a gap in r²SCAN+rVV10 is usually too narrow, so it needn't be nearer the real one than the gap without."], "caution": "Some of these results are doubtful; see the notes after them.", "values": {"electron_mass_mₑ": 0.79, "electron_masses_by_direction_mₑ": {"along c": 0.32, "along a": 2.2, "along b": 5.1}, "electron_density_of_states_mass_mₑ": 2.0, "effective_density_of_conduction_states_at_300_K_per_cm3": 6.9e+19, "conduction_bottom_at": "zone-boundary point k = (0.5, 0.5, 0)", "distance_to_the_next_conduction_band_eV": 0.0, "hole_mass_mₑ": 1.3, "hole_masses_by_direction_mₑ": {"along b": 0.74, "along a": 2.0, "along c": 2.5}, "hole_density_of_states_mass_mₑ": 1.4, "effective_density_of_valence_states_at_300_K_per_cm3": 4.2e+19, "valence_top_at": "zone-boundary point k = (0, 0, 0.5)", "distance_to_the_next_valence_band_eV": 0.38}, "structure": {"cell": {"a": 8.509, "b": 13.34, "c": 4.679}, "sites": [["Rb", "4g", 0.0846, 0.3201, 0], ["Pb", "2b", 0, 0, 0.5], ["Br", "4g", 0.2224, 0.0537, 0], ["Br", "4h", 0.1355, 0.7939, 0.5]], "relaxed_in": "r²SCAN+rVV10", "starting_structure": "a calculated one from the Alexandria database"}, "ground_state": {"method": "r²SCAN+rVV10", "program": "dft", "energy_above_hull_meV_per_atom": 11, "magnetic_order": "none"}, "notes_on_the_results": {"notes": ["Two bands meet at the conduction bottom, to within 5 meV.", "With spin–orbit coupling the conduction bottom is at Γ, so the electrons' masses may differ from these."]}, "run_times": {"this_property": ["r²SCAN+rVV10 single point with band energies, 6 runs (14 atoms, 24 k-points): from 10 s (bands at 30 k-points) to 48 s (bands at 320 k-points) on 16 vCPUs (Intel Xeon), summing to 2.3 min.", "BoltzTraP2, band interpolation and Boltzmann transport (14 atoms, 4 bands, 651 irreducible k-points): 14 s on 4 vCPUs (AMD EPYC).", "Together these used 38 vCPU-minutes."]}}